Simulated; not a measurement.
{"formula": "C15H15NO2", "space_group": "P-1", "property": "orbital make-up of the electronic states", "method": {"name": "r²SCAN+rVV10, with Löwdin's projections of the states", "program": "our DFT code", "known_error": "In our tests on 61 crystals, our DFT code and VASP agreed within 0.05 eV on a centre and 1 point on a share nine times in ten, but another choice of orbitals often changes a share by 10 to 60% of itself, and typically moves a centre by 0.1 eV, or by 0.3 for an early metal's d and 0.7 for a metal's p."}, "notes": ["Our DFT code projects the states on free atoms' orbitals, made orthogonal by Löwdin's method, and our own script averages over energy, so counts and shares are approximate.", "A shell's centre is the mean energy of the middle 80% of its filled states, over all its element's atoms, and its marks are the means around their 10% and 90% points. Its count includes its share of the bonds, so a formally empty shell has one too.", "Energies are from the valence-band top, and states are counted down to −12 eV. A shell may have gaps between its marks, so its centre is a mean and needn't be a level. Weight in a distant band can pull a mark far out, and the centre too.", "The shares of the highest filled and the lowest empty state are means over any states that are degenerate with them. Those within 0.3 eV can differ, since a flatter band nearby can outweigh that state.", "The rest of the states lies in shells that aren't named, such as most elements' outer s, or in no orbital, as between the atoms."], "caution": "Some of these results are doubtful; see the notes after them.", "values": {"filled_shells": {"C 2p": {"electrons_per_atom": 2.7, "centre_eV": -5.42, "lower_mark_eV": -9.6, "upper_mark_eV": -1.6}, "H 1s": {"electrons_per_atom": 0.6, "centre_eV": -6.17, "lower_mark_eV": -10.0, "upper_mark_eV": -3.8}, "O 2p": {"electrons_per_atom": 4.7, "centre_eV": -4.47, "lower_mark_eV": -9.0, "upper_mark_eV": -1.0}, "N 2p": {"electrons_per_atom": 3.3, "centre_eV": -6.87, "lower_mark_eV": -10.7, "upper_mark_eV": -2.2}}, "shares_within_0.3_eV_of_the_valence_band_top_percent": {"C 2p": 62, "O 2p": 31, "N 2p": 4, "H 1s": 1, "the rest": 2}, "shares_within_0.3_eV_of_the_conduction_band_bottom_percent": {"C 2p": 76, "N 2p": 12, "O 2p": 8, "H 1s": 1, "the rest": 3}, "shares_of_the_highest_filled_state_percent": {"C 2p": 62, "O 2p": 34, "N 2p": 2, "H 1s": 1, "the rest": 2}, "shares_of_the_lowest_empty_state_percent": {"C 2p": 74, "N 2p": 14, "O 2p": 8, "H 1s": 2, "the rest": 3}}, "structure": {"cell": {"a": 7.467, "b": 8.308, "c": 10.453, "alpha": 80.01, "beta": 75.6, "gamma": 63.94}, "sites": [["C", "2i", 0.1179, 0.1302, 0.1839], ["C", "2i", 0.185, 0.9317, 0.2134], ["C", "2i", 0.1913, 0.8251, 0.1218], ["C", "2i", 0.2103, 0.209, 0.5897], ["C", "2i", 0.211, 0.3192, 0.6811], ["C", "2i", 0.2409, 0.8475, 0.3348], ["C", "2i", 0.243, 0.5309, 0.05], ["C", "2i", 0.2458, 0.6411, 0.148], ["C", "2i", 0.2857, 0.2441, 0.7953], ["C", "2i", 0.2866, 0.0184, 0.6259], ["C", "2i", 0.2965, 0.5623, 0.2706], ["C", "2i", 0.2963, 0.6634, 0.3626], ["C", "2i", 0.2967, 0.8999, 0.541], ["C", "2i", 0.3555, 0.9471, 0.747], ["C", "2i", 0.3561, 0.058, 0.8294], ["H", "2i", 0.0256, 0.7938, 0.7514], ["H", "2i", 0.0574, 0.5389, 0.5851], ["H", "2i", 0.0964, 0.1688, 0.0819], ["H", "2i", 0.1043, 0.5077, 0.0777], ["H", "2i", 0.1502, 0.8888, 0.0273], ["H", "2i", 0.1863, 0.0922, 0.4073], ["H", "2i", 0.2284, 0.1753, 0.1984], ["H", "2i", 0.2482, 0.5973, 0.9502], ["H", "2i", 0.2891, 0.3321, 0.8592], ["H", "2i", 0.3285, 0.4216, 0.2971], ["H", "2i", 0.3322, 0.5987, 0.4578], ["H", "2i", 0.3558, 0.7569, 0.5705], ["H", "2i", 0.3719, 0.3992, 0.0465], ["H", "2i", 0.4071, 0.8037, 0.7725], ["H", "2i", 0.4109, 0.0036, 0.9212], ["O", "2i", 0.1415, 0.4985, 0.6532], ["O", "2i", 0.1466, 0.2788, 0.4814], ["N", "2i", 0.2375, 0.9541, 0.4263]], "relaxed_in": "r²SCAN+rVV10", "starting_structure": "a measured one from the Crystallography Open Database"}, "ground_state": {"method": "r²SCAN+rVV10", "program": "our DFT code", "energy_above_hull_meV_per_atom": 159, "magnetic_order": "none"}, "notes_on_the_results": {"notes": ["What a shell has below the lowest energy that is counted, as in the 2s bands of N, O and F, is left out, so its count can be short. That limit may run through a band here, so the marks and centres of N 2p may depend on it.", "The remaining notes are on the crystal's structure and ground state.", "In our tests on crystals of molecules, so narrow a gap in r²SCAN+rVV10 was typically 25 to 40% narrower than HSE06's, which may itself be too narrow."]}, "run_times": {"this_property": ["Our DFT code, r²SCAN+rVV10 single point with density of states (66 atoms, 48 k-points, 432-point k-mesh for the density of states): 2.1 min on 16 vCPUs (AMD EPYC)."]}}